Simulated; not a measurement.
{"formula": "Rb2PbSbH", "space_group": "P2_1/m", "property": "Mössbauer parameters", "of": {"nucleus": "121Sb"}, "method": {"name": "r²SCAN+rVV10", "program": "dft", "known_error": "In our tests its isomer shifts missed 16 measured ones by 0.5 mm/s on average, and its quadrupole couplings missed 83 measured ones of various elements, three of them Sb's, by 10% in the median."}, "notes": ["The parameters are for atoms at rest. Velocities are for the γ ray of 37.13 keV. The coupling is eQVzz, for the ground level's tabulated quadrupole moment Q of −543 mb (Stone, IAEA, INDC(NDS)-0833, 2021).", "The isomer shift is against InSb, from the density at the nucleus by a straight line that is fitted to the measured shifts of 16 sites. In our tests that line put InSb itself at +0.47 mm/s, and not at zero. How well it ranks similar crystals hasn't been tested.", "Spin–orbit coupling is left out, which can move the gradients at and beside Pb and Sb. In our tests it moved some heavy elements' by next to nothing, and Bi's in Bi₂Se₃ by over half.", "The remaining notes are on the crystal's structure and ground state.", "Without spin–orbit coupling, a narrow gap in r²SCAN+rVV10 of a compound of Sb, Te, Hg or Tl can be too wide as well as too narrow."], "values": {"sites": {"Sb": {"isomer_shift_mm_per_s": -0.24, "quadrupole_coupling_mm_per_s": 8.64, "Vzz_1e21_V_per_m2": -19.7, "asymmetry": 0.32, "Vzz_axis": "at 65° to its shortest bond (to Pb)"}}}, "structure": {"cell": {"a": 9.78, "b": 4.382, "c": 9.742, "beta": 112.01}, "sites": [["Rb", "2e", 0.1437, 0.25, 0.1894], ["Rb", "2e", 0.7311, 0.25, 0.1376], ["Pb", "2e", 0.6467, 0.25, 0.4768], ["Sb", "2e", 0.5188, 0.25, 0.7267], ["H", "2e", 0.0787, 0.25, 0.8756]], "relaxed_in": "r²SCAN+rVV10", "starting_structure": "a calculated one from the Alexandria database"}, "ground_state": {"method": "r²SCAN+rVV10", "program": "dft", "energy_above_hull_meV_per_atom": 68, "magnetic_order": "none"}, "notes_on_the_results": {"notes": ["By Löwdin's projections, Sb's valence shell holds 1.70 s and 3.84 p electrons, of which the p orbital along the axis of Vzz holds 1.45 electrons, and the two across it 1.20 each on average. These counts move charge from anions to cations, so they compare only between sites with like neighbours, and to about 0.03 electron. In our tests such counts followed large changes of a gradient, but not always those of about 10%. In a few test crystals an s electron was worth about −19 mm/s of shift, and a p electron +1."]}, "run_times": {"this_property": ["r²SCAN+rVV10 single point with electric field gradients (10 atoms, 120 k-points): 11 s on 16 vCPUs (Intel Xeon).", "r²SCAN+rVV10 single point (10 atoms, 120 k-points): 16 s on 16 vCPUs (Intel Xeon).", "Together these used 7.2 vCPU-minutes."]}}